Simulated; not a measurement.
{"formula": "Li2SrMnBr6", "space_group": "R3", "property": "relaxed structure and formation energy", "method": {"name": "r²SCAN+U+rVV10 (U = 1.7 eV on Mn)", "program": "dft", "known_error": "On oxides and halides with a U in our tests, it missed measured formation enthalpies by 0.03 eV per atom and volumes by 2% on average. Its competing phases and elements may have used any of our builds. Put on one zero, their energies agreed within 0.13 meV per atom in nine of ten, but about one magnetic run in fifty ended in another state."}, "notes": ["A learned potential took the relaxation's first steps, and DFT finished it. No distortion of lower symmetry was looked for, except any that an order of spins or orbitals brings, so the crystal may be unstable against one.", "The hull is built from a list of measured and predicted phases of these elements, in the same method. Most of those were relaxed by a learned potential and then loosely by DFT, which in a few left the potential's cell as it was.", "The energies of the metals with a U, and of O₂, F₂ and Cl₂, each have a shift that is fitted to measured formation enthalpies.", "A label such as Li1 counts that element's sites, in the structure's order.", "The formation energy is relative to bcc Li, fcc Sr (ferromagnetic in r²SCAN+rVV10, unlike the real metal; the moments lower that metal by about 8 meV per Sr atom), Mn's fitted energy and solid Br₂.", "Our list of phases has no other structure of this formula, so none was compared.", "In our tests on five chlorides and bromides, the gap in r²SCAN with a U was up to 1.5 eV too narrow.", "r²SCAN+U+rVV10 can choose the wrong magnetic order, or give one to a crystal that really has none."], "caution": "Some of these results are doubtful; see the notes after them.", "values": {"formation_energy_eV_per_atom": -1.753, "energy_above_hull_meV_per_atom": 50, "band_gap_eV": 4.45, "gap_is_direct": false, "least_direct_gap_eV": 4.54, "density_g_per_cm3": 3.93, "volume_Å3_per_atom": 26.86, "magnetic_order": "ferromagnetic", "kind_of_order_is_decided_in_this_method": false, "net_moment_μB_per_formula_unit": 5.0, "dimensions_of_bonding": 3, "is_polar": true, "nearest_neighbours_Å": {"Li–Br": 2.62, "Mn–Br": 2.69, "Sr–Br": 2.98}, "neighbours": {"Li1": "6 Br (3 at 2.62 and 3 at 2.87 Å) [LiBr₆ octahedron, angles 83 to 96°]", "Li2": "6 Br (3 at 2.69 and 3 at 2.86 Å) [LiBr₆ octahedron, angles 79 to 96°]", "Sr": "6 Br (3 at 2.98 and 3 at 3.07 Å) [SrBr₆ octahedron, angles 81 to 102°]", "Mn": "6 Br (3 at 2.69 and 3 at 2.73 Å) [MnBr₆ octahedron, angles 83 to 98°]", "Br1": "1 Mn at 2.69 Å, 2 Li at 2.69 and 2.87 Å and 1 Sr at 3.07 Å", "Br2": "2 Li at 2.62 and 2.86 Å, 1 Mn at 2.73 Å and 1 Sr at 2.98 Å"}, "shortest_distances_of_other_pairs_Å": {"Li–Mn": 3.7, "Li–Sr": 3.74}, "lowest_mixture_of_other_formulas": [{"formula": "LiSrBr3", "space_group": "Pnma", "share_of_atoms": 0.5, "formation_energy_eV_per_atom": -2.155, "structure_is_from": "our own calculations"}, {"formula": "Li2MnBr4", "space_group": "Cmmm", "share_of_atoms": 0.35, "formation_energy_eV_per_atom": -1.532, "structure_is_from": "the Materials Project"}, {"formula": "MnBr2", "space_group": "P-3m1", "share_of_atoms": 0.15, "formation_energy_eV_per_atom": -1.259, "structure_is_from": "the Materials Project"}], "energy_above_that_mixture_meV_per_atom": 50}, "structure": {"cell": {"a": 6.971, "c": 19.148}, "sites": [["Li", "3a", 0, 0, 0], ["Li", "3a", 0, 0, 0.494], ["Sr", "3a", 0, 0, 0.1951], ["Mn", "3a", 0, 0, 0.6873], ["Br", "9b", 0.0011, 0.3372, 0.756], ["Br", "9b", 0.0136, 0.6226, 0.2628]], "relaxed_in": "r²SCAN+U+rVV10 (U = 1.7 eV on Mn)", "before_relaxation": {"source": "a calculated one from the Alexandria database", "space_group": "R3", "cell": {"a": 7.066, "c": 19.428}, "sites": [["Li", "3a", 0, 0, 0], ["Li", "3a", 0, 0, 0.4947], ["Sr", "3a", 0, 0, 0.1956], ["Mn", "3a", 0, 0, 0.6886], ["Br", "9b", 0.0043, 0.3343, 0.7574], ["Br", "9b", 0.0184, 0.6277, 0.2652]]}}, "notes_on_the_results": {"notes": ["Another state ties with parallel spins, which are shown by convention.", "The lowest orders that were compared lie within 1 meV per magnetic atom of each other, so in this method the crystal would order only below about 10 K, if at all, unless other pairs of spins couple more strongly.", "Through its 6 Br, Li1 shares a face with 1 Sr, edges with 3 Mn, and corners with 6 Li (Li–Br–Li 131 to 144°) and 3 Sr. Through its 6 Br, Li2 shares a face with 1 Mn, edges with 3 Sr, and corners with 6 Li (Li–Br–Li 131 to 144°) and 3 Mn. Through its 6 Br, Sr shares a face with 1 Li, edges with 3 Li, and corners with 3 Li and 6 Mn. Through its 6 Br, Mn shares a face with 1 Li, edges with 3 Li, and corners with 3 Li and 6 Sr.", "The magnetic order is undecided, since the lowest states are too close to rank with confidence.", "The gap depends on the order: in r²SCAN+U+rVV10 and on the same k-points, another state, with opposed spins and no net moment, has a gap that is 0.05 eV wider.", "Occupations of the d shells' natural orbitals, out of 1 for each spin, with U = 1.7 eV on Mn: Mn, majority 1.00 × 5 and minority 0.09 × 2, 0.02 × 3.", "The band gap is indirect, from a point near k = (0, 0, 0.83) to Γ. At their nearest, the two edges' k-points lie 0.27 Å⁻¹ apart. Both edges of the gap belong to the majority spin. The least direct gap within one spin lies at Γ. Here k is in the reciprocal axes of the conventional cell."]}, "run_times": {"relaxation_and_ground_state": ["The learned potential PET-OMat, first guess at the structure, which DFT may not use (10 atoms): 7 s on 4 vCPUs (Intel Xeon).", "r²SCAN+U+rVV10 single point, 3 runs (10 atoms, spin-polarised): from 15 s (50 k-points) to 27 s (4×4×4 k-mesh, light settings) on 4 vCPUs (Intel Xeon), summing to 60 s.", "r²SCAN+U+rVV10 single point, 5 runs (spin-polarised): from 5 s (20 atoms, 25 k-points, light settings) to 14 s (20 atoms, 32 k-points, light settings) on 16 vCPUs (Intel Xeon), summing to 51 s.", "r²SCAN+U+rVV10 relaxation (10 atoms, 50 k-points, spin-polarised, 6 steps): 8 s on 16 vCPUs (Intel Xeon).", "r²SCAN+U+rVV10 single point with band energies, 3 runs (10 atoms, 162 k-points, spin-polarised): from 9 s (bands at 42 k-points) to 13 s (bands at 7 k-points) on 16 vCPUs, summing to 31 s.", "Together these used 28 vCPU-minutes."]}}